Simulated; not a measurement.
{"formula": "HfMo2", "space_group": "Fd-3m", "property": "electron–phonon coupling and superconductivity", "method": {"name": "Harmonic phonons and their coupling to the electrons by linear response in r²SCAN, without spin–orbit coupling, and then the isotropic Eliashberg equations, with an assumed μ* of 0.13, the conventional value (arXiv:cond-mat/9604124), which we take at the phonons' root mean square energy", "program": "dft", "known_error": "In our tests on 39 superconductors it gave 0.3 to 5.5 times the measured transition temperature, and typically 1.3 times, on 20 its λ was typically 1.5 times the value inferred from experiment, and a few metals that hardly superconduct, or don't, got transitions of up to 12 K."}, "notes": ["The mesh of phonons stands for a supercell 13 Å wide. The electrons' smearing of 0.4 eV, with which the phonons were calculated, can hide a weak charge-density wave. For the sums over the Fermi surface, the phonons and their coupling were interpolated onto a much denser mesh.", "A transition temperature of zero means that none was found down to 0.1 K."], "values": {"electron_phonon_coupling_lambda": 0.28, "lambda_by_the_element_that_moves": {"Hf": 0.09, "Mo": 0.19}, "three_lowest_branches_share_of_lambda_percent": 19, "most_strongly_coupled_share_of_the_zone_that_gives_half_of_lambda_percent": 42, "superconducting_temperature_K": 0.0, "superconducting_temperature_at_other_mu_star_K": {"0.10": 0, "0.16": 0}, "superconducting_temperature_anisotropic_K": 0.0, "sommerfeld_coefficient_with_phonon_enhancement_mJ_per_K2_per_mol_of_formula_units": 4.3, "states_of_both_spins_at_fermi_level_per_eV_per_atom": 0.47, "plasma_energy_eV": 5.1, "root_mean_square_fermi_speed_1e6_m_per_s": 0.62, "coupling_weighted_logarithmic_mean_phonon_energy_meV": 19, "coupling_weighted_root_mean_square_phonon_energy_meV": 21, "lambda_times_mean_square_phonon_energy_meV2": 120, "phonon_energy_below_which_half_of_lambda_lies_meV": 22, "highest_phonon_energy_meV": 41}, "measured": ["Measured on HfMo2 (hP24 (Ni2Mn type), P63/mmc): superconducting temperature 0.05 K."], "structure": {"origin_choice": 2, "cell": {"a": 7.551}, "sites": [["Hf", "8a", 0.125, 0.125, 0.125], ["Mo", "16d", 0.5, 0.5, 0.5]], "relaxed_in": "r²SCAN", "starting_structure": "a measured one from the Crystallography Open Database"}, "ground_state": {"method": "r²SCAN", "program": "dft", "energy_above_hull_meV_per_atom": 0, "magnetic_order": "none"}, "notes_on_the_results": {"notes": ["With an eighth of the points on the mesh for the Fermi surface, λ comes out within 1%. The full mesh's density of states is within 3% of the converged one. The phonons' own mesh wasn't refined. At q = (0.5, 0.5, 0.5) in the reciprocal axes of the cell that is given, where a distortion would double the primitive cell, the phonons are merely interpolated, so an instability there could be missed."]}, "run_times": {"this_property": ["r²SCAN single point, 2 runs (6 atoms): 5 s (5×5×5 k-mesh) and 8 s (9×9×9 k-mesh) on 4 vCPUs (AMD EPYC).", "r²SCAN relaxation (6 atoms, 7×7×7 k-mesh, 2 steps): 7 s on 4 vCPUs (AMD EPYC).", "r²SCAN DFPT electron–phonon coupling with its ground state, Boltzmann resistivity and Eliashberg equations (6 atoms, 432 k-points, 16-point q-mesh, 8,192-point fine k- and q-mesh): 12 min on 16 vCPUs (AMD EPYC).", "Together these used 3.3 vCPU-hours."]}}